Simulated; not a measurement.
{"formula": "Cu3Se2", "space_group": "R32", "property": "relaxed structure and formation energy", "method": {"name": "r²SCAN", "program": "dft", "known_error": "On compounds other than oxides and halides in our tests, it missed measured formation enthalpies by 0.06 eV per atom and volumes by 1.6% on average. Its competing phases and elements may have used any of our builds. Put on one zero, their energies agreed within 0.13 meV per atom in nine of ten, but about one magnetic run in fifty ended in another state."}, "notes": ["A learned potential took the relaxation's first steps, and DFT finished it. No distortion of lower symmetry was looked for, except any that an order of spins or orbitals brings, so the crystal may be unstable against one.", "The hull is built from a list of measured and predicted phases of these elements, in the same method. Most of those were relaxed by a learned potential and then loosely by DFT, which in a few left the potential's cell as it was.", "In our tests the cohesive energies of 22 transition metals missed by 0.4 eV per atom on average, and a compound carries its elements' errors in proportion.", "The states at the Fermi level are averaged over about 0.1 eV.", "The formation energy is relative to fcc Cu and trigonal Se."], "caution": "Some of these results are doubtful; see the notes after them.", "structure": {"cell": {"a": 6.241, "c": 7.488}, "sites": [["Cu", "9d", 0.2458, 0, 0], ["Se", "6c", 0, 0, 0.2656]], "relaxed_in": "r²SCAN", "before_relaxation": {"source": "a calculated one from the Alexandria database", "space_group": "R32", "cell": {"a": 6.349, "c": 7.39}, "sites": [["Cu", "9d", 0.2459, 0, 0], ["Se", "6c", 0, 0, 0.2693]]}}, "values": {"formation_energy_eV_per_atom": -0.153, "energy_above_hull_meV_per_atom": 39, "cohesive_energy_eV_per_atom": 3.5, "band_gap_eV": 0.0, "states_at_fermi_level_per_eV_per_atom": 0.81, "unenhanced_sommerfeld_coefficient_mJ_per_K2_per_mol_of_atoms": 1.91, "density_g_per_cm3": 6.88, "volume_Å3_per_atom": 16.84, "magnetic_order": "ferromagnetic", "kind_of_order_is_decided_in_this_method": false, "net_moment_μB_per_formula_unit": 0.57, "dimensions_of_bonding": 3, "is_polar": false, "nearest_neighbours_Å": {"Cu–Se": 2.45}, "neighbours": {"Cu": "4 Se (2 at 2.45 and 2 at 2.51 Å) and 4 Cu (2 at 2.66 and 2 at 2.67 Å) [CuSe₄ tetrahedron, angles 99 to 124°]", "Se": "6 Cu (3 at 2.45 and 3 at 2.51 Å)"}, "lowest_mixture_of_other_formulas": [{"formula": "CuSe", "space_group": "P-3m1", "share_of_atoms": 0.8, "formation_energy_eV_per_atom": -0.203, "structure_is_from": "our own calculations"}, {"formula": "Cu", "share_of_atoms": 0.2}], "energy_above_that_mixture_meV_per_atom": 10}, "measured": ["Measured on Cu3Se2 (umangite, P-421m): density 6.604 g/cm³ (X-ray density).", "Measured on Cu3Se2 (P-421m): formation enthalpy -96.8 kJ/mol (298.15 K, mean of direct synthesis calorimetry and electrochemical cell results).", "Measured on Cu3Se2 (P-421m): formation enthalpy -98.9 kJ/mol (powder, 298.15 K, calorimetry).", "Measured on Cu3Se2 (P-421m): formation enthalpy -94.6 kJ/mol (powder, 298.15 K, EMF).", "Measured on Cu3Se2 (P-421m): volume 17.54 Å³/atom (diffraction)."], "notes_on_the_results": {"notes": ["Through its 4 Se, Cu shares edges with 4 Cu, and corners with 12 Cu (Cu–Se–Cu 111 to 124°).", "The crystal lies 39 meV per atom above another structure of this formula, a measured one (COD 9009856) in space group P-42_1m. That structure has a formation energy of −0.191 eV per atom and 17.3 Å³ per atom, and is listed with 10 atoms in its primitive cell. On its own mesh of k-points, that structure's gap is zero in r²SCAN (a full calculation may find another magnetic order, and a gap that differs by about 1 eV).", "The magnetic order is undecided, since the lowest states are too close to rank with confidence. DFT often gives a metal weak moments that the real one lacks, so this one's may not be real."]}, "run_times": {"relaxation_and_ground_state": ["The learned potential PET-MAD, first guess at the structure, which DFT may not use (5 atoms): 8 s on 4 vCPUs (Intel Xeon).", "r²SCAN single point, 10 runs: from 7 s (5 atoms, 500 k-points, light settings) to 39 s (5 atoms, 1,024 k-points, spin-polarised) on 4 vCPUs (Intel Xeon), summing to 2.9 min.", "r²SCAN single point, 3 runs (10 atoms, spin-polarised, light settings): from 16 s (216 k-points) to 26 s (250 k-points) on 16 vCPUs (Intel Xeon), summing to 65 s.", "r²SCAN relaxation (5 atoms, 500 k-points, 6 steps): 20 s on 4 vCPUs (Intel Xeon).", "r²SCAN relaxation (5 atoms, 1,024 k-points, spin-polarised, 6 steps): 16 s on 16 vCPUs (AMD EPYC).", "r²SCAN single point with band energies (5 atoms, 1,024 k-points, bands at 301 k-points, spin-polarised): 35 s on 16 vCPUs (Intel Xeon).", "Together these used 44 vCPU-minutes."]}}